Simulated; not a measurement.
{"formula": "Cs2Ag2SnS4", "space_group": "P4_2/mcm", "property": "Mössbauer parameters", "of": {"nucleus": "119Sn"}, "method": {"name": "r²SCAN+rVV10", "program": "dft", "known_error": "In our tests its isomer shifts missed 27 measured ones by 0.12 mm/s on average, and its splittings were typically a quarter off, and too large for tin(II)."}, "notes": ["The parameters are for atoms at rest. Velocities are for the γ ray of 23.87 keV. The splitting has the sign of eQVzz, for the excited level's tabulated quadrupole moment Q of −132 mb (Stone, IAEA, INDC(NDS)-0833, 2021).", "The isomer shift is against CaSnO₃ or SnO₂, from the density at the nucleus by a straight line that is fitted to the measured shifts of 27 sites. How well it ranks similar crystals hasn't been tested.", "Spin–orbit coupling is left out, which can move the gradients at and beside Sn. In our tests it moved some heavy elements' by next to nothing, and Bi's in Bi₂Se₃ by over half.", "The remaining notes are on the crystal's structure and ground state.", "r²SCAN+rVV10 puts Cu's and Ag's filled d levels too high, so such a compound's gap is typically 0.6 to 1.1 eV too narrow, and can close."], "caution": "The crystal's structure or ground state is in some doubt; see the notes after the results.", "structure": {"cell": {"a": 6.288, "c": 13.304}, "sites": [["Cs", "4i", 0.2674, 0.2674, 0], ["Ag", "4e", 0, 0.5, 0.25], ["Sn", "2b", 0, 0, 0.25], ["S", "8o", 0.2223, 0.2223, 0.3539]], "relaxed_in": "r²SCAN+rVV10", "starting_structure": "a calculated one from the Open Quantum Materials Database"}, "values": {"sites": {"Sn": {"isomer_shift_mm_per_s": 1.26, "quadrupole_splitting_mm_per_s": 0.14, "Vzz_1e21_V_per_m2": -1.71, "asymmetry": 0, "Vzz_axis": "along c"}}}, "ground_state": {"method": "r²SCAN+rVV10", "program": "dft", "energy_above_hull_meV_per_atom": 57, "magnetic_order": "none"}, "notes_on_the_results": {"notes": ["By Löwdin's projections, Sn's valence shell holds 1.14 s and 2.07 p electrons, of which the p orbital along the axis of Vzz holds 0.68 electrons, and the two across it 0.70 each on average. These counts move charge from anions to cations, so they compare only between sites with like neighbours, and to about 0.03 electron. In our tests an imbalance of under 0.2 electron followed the gradient poorly. In a few test crystals an s electron was worth about +3.6 mm/s of shift, and a p electron −0.4.", "The remaining notes are on the crystal's structure and ground state.", "The crystal lies 57 meV per atom above another structure of this formula, one from our own calculations in space group Fddd."]}, "run_times": {"this_property": ["r²SCAN+rVV10 single point with electric field gradients (18 atoms, 72 k-points): 71 s on 4 vCPUs (Intel Xeon).", "r²SCAN+rVV10 single point (18 atoms, 72 k-points): 58 s on 4 vCPUs (Intel Xeon).", "Together these used 8.6 vCPU-minutes."]}}